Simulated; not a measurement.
{"formula": "Sr3Cu2O4F2", "space_group": "I4/mmm", "property": "magnetic ground state among collinear orders", "method": {"name": "r²SCAN", "program": "dft", "known_error": "On insulators without a U in our tests, it told rightly whether a magnet has a net moment or is an antiferromagnet in 124 of 135, missed measured ordered moments by 0.4 μB on average, and gave an order to 9 of 22 that really have none. Its competing phases and elements may have used one too. Put on one zero, their energies agreed within 0.13 meV per atom in nine of ten, but about one magnetic run in fifty ended in another state."}, "notes": ["The moments are spins alone, and a site's is that within a sphere whose radius is about 0.4 of its atom's shortest bond."], "caution": "Some of these results are doubtful; see the notes after them.", "structure": {"cell": {"a": 3.87, "c": 20.22}, "sites": [["Sr", "2a", 0, 0, 0], ["Sr", "4e", 0, 0, 0.1688], ["Cu", "4e", 0, 0, 0.4161], ["O", "8g", 0, 0.5, 0.0864], ["F", "4e", 0, 0, 0.2911]], "relaxed_in": "r²SCAN", "starting_structure": "a calculated one from the Open Quantum Materials Database"}, "values": {"magnetic_order": "antiferromagnetic", "kind_of_order_is_decided_in_this_method": true, "net_moment_μB_per_formula_unit": 0.0, "site_moments_μB": {"Cu": [0.48, -0.48]}, "list_of_orders": [{"order": "the ground state's order (spins opposed in all of the Cu–Cu pairs at 3.38 Å and all at 3.86 Å)", "energy_meV_per_magnetic_atom": -55}, {"order": "spins opposed in none of the Cu–Cu pairs at 3.38 Å and all at 3.86 Å", "energy_meV_per_magnetic_atom": -53}, {"order": "no moments", "energy_meV_per_magnetic_atom": 0}]}, "ground_state": {"method": "r²SCAN", "program": "dft", "energy_above_hull_meV_per_atom": 31}, "notes_on_the_results": {"notes": ["By their coarse meshes of k-points, the list's energies can be several meV off.", "Spins are opposed in all of the Cu–Cu pairs at 3.39 Å and in all at 3.87 Å. The pairs that O bridges at over 140° are Cu–O–Cu at 3.87 Å (177°), all opposed.", "This is the lowest state found from 11 collinear starts. The list's distances and energies, per Cu, are from rougher runs with fewer k-points, on the structure relaxed from parallel spins. With the two compared states relaxed and with the full k-points, this state lies 54 meV per Cu below the state without moments. In the list, the state at 0 is a metal.", "Without a U, the gap in r²SCAN of a compound with moments on an open d shell can be several times too narrow."]}}